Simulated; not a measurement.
{"formula": "MgIr3Si7", "space_group": "R-3c", "property": "surface energy and work function", "of": {"face": "(1 0 -1 1)", "terminations": ["half a plane of IrSi, with Mg at 0.43 Å beneath it as cut", "half a plane of IrSi, with Si at 0.50 Å, Si at 0.65 Å, IrSi at 1.12 Å and Si at 1.59 Å beneath it as cut"]}, "method": {"name": "r²SCAN on a slab", "program": "dft", "known_error": "In our r²SCAN tests, work functions were 0.2 eV too low on average and up to 0.7 (37 faces of 16 crystals), and five elements' mean surface energies within 21% of measurement; compounds' are untested."}, "notes": ["The surface stress is rough: in our test on one face of a metal, it went from 0.8 to 1.9 N/m with the mesh and the thickness.", "The cut leaves half of one plane on each side, and a face that ends in a whole plane can have very different values.", "The cut breaks 15.2 Ir–Si (2.42 to 2.50 Å), 11.4 Mg–Si (3.10 to 3.16 Å), 5.7 Mg–Ir (3.04 Å) and 5.7 Si–Si (2.55 Å) bonds per nm², for the two new faces together.", "The slab's two sides differ, so its energy and stress are their means, and any pair of numbers is in the order of the terminations.", "The slab is bare and stoichiometric. A learned potential (PET-OMat) chose its cut and starting positions, from which r²SCAN relaxed it, with its middle held. A reconstruction may have been missed, and no other thickness was tried.", "The values leave out spin–orbit coupling."], "values": {"mean_surface_energy_J_per_m2": 1.7, "work_function_eV": [4.4, 4.7], "mean_tensile_surface_stress_averaged_over_directions_N_per_m": 0.6, "outer_atoms_move_out_from_slab_middle_A": [{"Ir": -0.2, "Si": -0.04}, {"Ir": -0.18, "Si": 0.02}]}, "structure": {"cell": {"a": 7.533, "c": 19.867}, "sites": [["Mg", "6b", 0, 0, 0], ["Ir", "18e", 0.3242, 0, 0.25], ["Si", "6a", 0, 0, 0.25], ["Si", "36f", 0.0121, 0.2009, 0.1373]], "relaxed_in": "r²SCAN", "starting_structure": "a measured one from the Crystallography Open Database", "slab": {"atoms": 88, "thickness_A": 12.4, "surface_cell": {"a": 7.53, "b": 13.94, "gamma": 90.0}}}, "ground_state": {"method": "r²SCAN", "program": "dft", "energy_above_hull_meV_per_atom": 1, "magnetic_order": "none"}, "notes_on_the_results": {"notes": ["Relaxing forms new Si–Si bonds of 2.48 Å in place of severed ones.", "Another cut of this face gives 1.65 J/m², as the mean of its two sides.", "Another cut of this face gives 1.78 J/m²."]}, "run_times": {"this_property": ["The learned potential PET-OMat, first guess at the structure, which DFT may not use (22 atoms): 40 s on 4 vCPUs (AMD EPYC).", "The learned potential PET-OMat, screening and relaxations of candidate slabs, 3 runs (at most 112 atoms): from 2.7 min (1 face) to 5.4 min (14 faces) on 16 vCPUs (AMD EPYC), summing to 11 min.", "r²SCAN relaxation in a fixed cell, 6 runs (cell with vacuum): from 30 s (44 atoms, 25 k-points, 5 steps) to 6.3 min (88 atoms, 15 k-points, 12 steps) on 16 vCPUs (AMD EPYC), summing to 19 min.", "r²SCAN single point, 11 runs: from 36 s (44 atoms, 64 k-points, cell with vacuum) to 5.2 min (88 atoms, 32 k-points, cell with vacuum) on 16 vCPUs (AMD EPYC), summing to 24 min.", "Together these used 14 vCPU-hours.", "These runs were for 6 cuts of its faces together."]}}